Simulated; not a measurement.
{"material": "amorphous SiO₂/largely crystalline HfO₂ with an oxide layer of 50% Ag and 50% Tl", "family": "dipole layers between amorphous silica and largely crystalline hafnia", "design": {"dopant": "Ag", "codopant": "Tl", "share": 50}, "added_cations_1e14_per_cm2": {"Ag": 3.63, "Tl": 3.63}, "method": "Learned potentials made this structure. NEP89 quenched the two films, and PET-MAD relaxed them, and then, with every mass set to 25 u, melted the middle of the stack at 5000 K, held it at 3200 K for 4.5 ps, cooled it to 1400 K in 9 ps and then to 100 K, and relaxed it. r²SCAN at 500 eV (PAW, Γ point, dipole correction) then relaxed it for up to 12 steps, towards 0.12 eV/Å. Atoms tagged 0 stayed where the potentials put them, and those tagged 2 moved as one body. The undoped stacks' and crystalline oxides' values were calculated beforehand in the DFT code, with the same PAW files. A threshold shift is the vacuum step of a blank, which is the same stack with a layer of HfO₂, less this stack's.", "check_against_measurements": "This method missed its check: for six elements, differences between mean shifts were 0.32 V off, where 0.25 was allowed and predicting no change gives 0.44. That supports a large change's direction, and not its size. The other quantities are unchecked. No measured shift was compared for Ag. No measured shift was compared for Tl.", "limits": "There is no silicon channel, gate metal or fixed charge, and the layer was put at the interface by hand. The potentials have no explicit long-range electrostatics. PET-MAD's energies favour large dipoles more than r²SCAN's do, so it probably exaggerates differences between layers. The slab's free faces can set its gap. The melt's height is fixed by an assumed volume for each oxide, which the added thickness mostly repeats.", "note": "This is one small glass. Its step scatters from glass to glass by 0.6 to 1.2 V, depending on the layer, so only the mean of many is a prediction. A state's shares are as the DFT code divides it among the atoms, and another division would give other shares.", "zero_of_the_shifts": "The blank only adds HfO₂ to HfO₂, which should shift nothing, yet its vacuum step lies 0.26 ± 0.05 V from that of the stack with no layer, for an unknown cause. So the zero of these shifts is unsure by about that much, and those from the blank were mostly more negative than the measured ones.", "threshold_shift_of_all_cells_V": {"mean": -0.949, "standard_error": 0.081, "cells": 123, "mean_from_the_stack_with_no_layer": -0.672}, "r2SCAN": {"vacuum_step_hafnia_less_silica_eV": 0.089, "slab_gap_eV": 2.734, "highest_filled_state_shares": {"O": 0.53, "Si": 0.01, "Hf": 0.03, "Ag": 0.24, "Tl": 0.2}, "lowest_empty_state_shares": {"O": 0.32, "Si": 0.02, "Hf": 0.02, "Ag": 0.4, "Tl": 0.24}, "threshold_shift_V": -1.75, "largest_force_left_eV_per_angstrom": 0.055, "dopants": {"Ag": {"effective_coordination_number": 2.68, "oxygen_bond_angstrom": 2.235, "share_of_its_oxygens_on_Si": 0.67, "share_of_its_oxygens_on_Hf": 0.44}, "Tl": {"effective_coordination_number": 3.76, "oxygen_bond_angstrom": 2.713, "share_of_its_oxygens_on_Si": 0.43, "share_of_its_oxygens_on_Hf": 0.79}}, "Si_O_Si_bridges": 43, "oxygens_on_one_Si": 10, "O_O_bonds": 0}, "structure_from_the_learned_potentials": {"cell_angstrom": [10.5, 10.5, 29.0], "elements": "O O O O O O Si O O O O Si O Si O O O O O O Si Si O O O Si O O Si Si O O Si O O O Si Si O O O Si O Si O Si O O O O O Si Si Si O O Si Si O Si O Si O Si O O O Si O O O Si O Hf Hf O O Hf O Hf Hf O O Hf O O Hf O O O O O Hf Hf Hf O O O O O O Hf O Hf O O O Hf O Hf O Hf Hf Hf O O Hf O O O O O O Hf O O O O O O O O Hf O O O Hf Hf O O Hf Hf O O O Ag Ag O Tl Tl Ag Tl Tl O Ag O", "tags": "011100101001001010101011100101000010110010110100011001110010010011011101122211221122222221111111222122221222111221111121211112221121122121222111111111111111", "positions_angstrom": [[5.513, 0.102, 5.674], [9.552, 0.534, 9.821], [0.867, 9.477, 10.923], [5.838, 7.242, 10.593], [1.048, 9.253, 6.437], [4.401, 6.578, 8.562], [4.283, 3.943, 9.733], [0.268, 1.223, 5.632], [6.581, 1.046, 12.621], [9.171, 1.807, 7.618], [7.974, 6.078, 5.504], [5.744, 1.479, 13.995], [6.774, 4.021, 6.483], [9.333, 6.546, 8.246], [8.41, 9.641, 11.699], [2.059, 8.61, 8.751], [9.962, 7.547, 12.458], [5.366, 3.629, 8.564], [9.679, 6.564, 9.884], [2.837, 3.448, 9.124], [4.844, 7.856, 9.473], [8.251, 4.642, 6.283], [3.868, 5.336, 10.476], [9.815, 4.983, 12.092], [5.254, 0.227, 14.887], [6.03, 10.327, 8.688], [4.247, 4.987, 6.52], [6.426, 0.166, 10.194], [10.263, 1.562, 8.771], [2.281, 9.573, 10.032], [8.074, 7.434, 7.691], [4.642, 2.486, 6.265], [9.298, 1.867, 5.998], [9.106, 3.44, 5.561], [10.212, 0.843, 12.456], [2.879, 0.58, 6.172], [6.84, 10.261, 11.698], [3.716, 3.083, 12.314], [4.71, 0.629, 8.147], [7.489, 8.835, 5.577], [4.333, 2.219, 13.501], [4.408, 0.924, 6.557], [1.576, 6.304, 11.441], [8.011, 7.114, 16.679], [7.22, 0.104, 7.634], [3.11, 5.869, 11.799], [5.75, 8.758, 8.45], [9.016, 5.047, 7.672], [2.831, 7.26, 6.616], [6.769, 2.431, 14.763], [2.588, 0.691, 10.004], [1.318, 0.357, 6.553], [1.547, 7.996, 7.343], [2.106, 2.272, 10.056], [3.314, 4.594, 12.841], [2.304, 2.577, 11.66], [7.268, 7.373, 6.258], [4.265, 6.544, 6.94], [5.864, 9.131, 12.331], [5.257, 3.793, 6.952], [1.049, 0.831, 8.09], [5.561, 7.538, 12.161], [5.643, 7.14, 6.298], [7.098, 10.354, 6.022], [4.743, 3.069, 11.04], [3.762, 8.821, 10.336], [0.276, 7.023, 7.626], [9.94, 10.336, 11.246], [4.026, 7.052, 12.478], [0.532, 2.627, 9.718], [8.124, 0.929, 5.36], [10.355, 6.294, 11.401], [1.276, 5.106, 17.406], [0.532, 1.844, 23.209], [0.533, 7.099, 23.207], [5.785, 2.998, 23.631], [0.973, 2.945, 15.406], [7.254, 5.636, 19.532], [9.286, 8.249, 23.632], [9.283, 9.684, 22.103], [0.003, 1.485, 19.708], [9.335, 9.884, 19.961], [2.277, 8.247, 23.633], [7.532, 7.101, 23.212], [7.532, 0.595, 21.623], [4.032, 0.595, 21.62], [2.282, 4.434, 22.11], [5.783, 8.249, 23.64], [9.283, 5.807, 23.581], [5.757, 4.425, 19.948], [2.566, 1.761, 19.114], [2.346, 4.406, 20.041], [2.08, 6.952, 17.195], [6.202, 9.68, 16.283], [7.1, 0.705, 19.468], [9.184, 4.85, 19.997], [7.536, 3.321, 21.816], [4.032, 5.846, 21.625], [0.536, 5.838, 21.628], [0.514, 0.34, 18.205], [0.534, 3.312, 21.818], [4.032, 7.097, 23.212], [5.78, 0.557, 23.577], [2.281, 9.682, 22.102], [2.573, 6.808, 15.276], [0.532, 8.562, 21.809], [2.285, 5.805, 23.582], [5.784, 4.438, 22.106], [5.836, 9.722, 20.053], [2.67, 10.473, 18.035], [5.563, 1.877, 19.217], [5.782, 9.686, 22.108], [9.286, 4.436, 22.109], [10.333, 8.899, 18.514], [0.61, 7.089, 18.882], [8.73, 6.792, 15.226], [4.063, 3.164, 19.453], [6.177, 7.211, 19.487], [2.28, 2.994, 23.638], [8.663, 1.963, 19.54], [4.033, 3.32, 21.821], [3.736, 3.741, 17.604], [0.378, 3.134, 18.608], [4.499, 8.304, 19.402], [4.517, 9.514, 17.658], [9.281, 0.554, 23.576], [4.033, 8.569, 21.823], [0.532, 0.588, 21.624], [7.764, 9.455, 14.704], [7.913, 5.797, 17.596], [7.531, 5.848, 21.628], [6.687, 6.866, 13.092], [1.882, 2.991, 17.201], [9.283, 2.997, 23.636], [5.781, 5.807, 23.58], [2.719, 1.25, 16.53], [7.533, 1.851, 23.205], [0.575, 5.097, 19.368], [7.532, 8.569, 21.821], [2.281, 0.552, 23.574], [4.031, 1.847, 23.206], [8.287, 7.905, 13.661], [2.658, 9.37, 19.814], [6.51, 7.688, 16.378], [3.707, 6.894, 18.186], [1.158, 7.573, 13.907], [10.034, 2.942, 12.204], [8.889, 8.284, 17.382], [9.282, 4.073, 14.879], [1.724, 0.618, 14.469], [8.703, 1.158, 14.219], [6.953, 3.022, 17.122], [4.889, 5.585, 15.766], [7.234, 0.257, 17.503], [1.689, 4.837, 14.686], [1.52, 8.893, 17.178]]}, "structure_after_r2SCAN": {"cell_angstrom": [10.5, 10.5, 29.0], "elements": "O O O O O O Si O O O O Si O Si O O O O O O Si Si O O O Si O O Si Si O O Si O O O Si Si O O O Si O Si O Si O O O O O Si Si Si O O Si Si O Si O Si O Si O O O Si O O O Si O Hf Hf O O Hf O Hf Hf O O Hf O O Hf O O O O O Hf Hf Hf O O O O O O Hf O Hf O O O Hf O Hf O Hf Hf Hf O O Hf O O O O O O Hf O O O O O O O O Hf O O O Hf Hf O O Hf Hf O O O Ag Ag O Tl Tl Ag Tl Tl O Ag O", "tags": "011100101001001010101011100101000010110010110100011001110010010011011101122211221122222221111111222122221222111221111121211112221121122121222111111111111111", "positions_angstrom": [[5.513, 0.102, 5.674], [9.572, 0.529, 9.82], [0.886, 9.46, 10.909], [5.869, 7.234, 10.568], [1.048, 9.253, 6.437], [4.401, 6.578, 8.562], [4.296, 3.901, 9.739], [0.268, 1.223, 5.632], [6.683, 1.012, 12.606], [9.171, 1.807, 7.618], [7.974, 6.078, 5.504], [5.837, 1.433, 13.98], [6.774, 4.021, 6.483], [9.333, 6.546, 8.246], [8.454, 9.592, 11.645], [2.059, 8.61, 8.751], [10.058, 7.5, 12.401], [5.366, 3.629, 8.564], [9.707, 6.542, 9.867], [2.837, 3.448, 9.124], [4.854, 7.853, 9.476], [8.251, 4.642, 6.283], [3.946, 5.3, 10.475], [9.853, 4.934, 12.033], [5.442, 0.14, 14.857], [6.03, 10.327, 8.688], [4.247, 4.987, 6.52], [6.449, 0.154, 10.187], [10.263, 1.562, 8.771], [2.295, 9.568, 10.033], [8.074, 7.434, 7.691], [4.642, 2.486, 6.265], [9.298, 1.867, 5.998], [9.106, 3.44, 5.561], [10.251, 0.794, 12.462], [2.879, 0.58, 6.172], [6.893, 10.222, 11.682], [3.767, 3.011, 12.308], [4.71, 0.629, 8.147], [7.489, 8.835, 5.577], [4.391, 2.113, 13.471], [4.408, 0.924, 6.557], [1.645, 6.216, 11.419], [8.304, 7.001, 16.594], [7.22, 0.104, 7.634], [3.184, 5.816, 11.8], [5.75, 8.758, 8.45], [9.016, 5.047, 7.672], [2.831, 7.26, 6.616], [6.817, 2.438, 14.734], [2.588, 0.689, 9.997], [1.318, 0.357, 6.553], [1.547, 7.996, 7.343], [2.105, 2.271, 10.062], [3.432, 4.538, 12.825], [2.327, 2.564, 11.663], [7.268, 7.373, 6.258], [4.265, 6.544, 6.94], [5.906, 9.1, 12.307], [5.257, 3.793, 6.952], [1.049, 0.831, 8.09], [5.619, 7.502, 12.148], [5.643, 7.14, 6.298], [7.098, 10.354, 6.022], [4.758, 2.984, 11.008], [3.775, 8.821, 10.328], [0.276, 7.023, 7.626], [9.967, 10.316, 11.239], [4.079, 7.023, 12.45], [0.534, 2.63, 9.711], [8.124, 0.929, 5.36], [10.425, 6.239, 11.367], [1.668, 4.937, 17.346], [0.894, 1.655, 23.114], [0.895, 6.91, 23.112], [6.147, 2.808, 23.535], [1.286, 2.802, 15.351], [7.615, 5.454, 19.447], [9.648, 8.06, 23.537], [9.645, 9.495, 22.008], [0.355, 1.344, 19.645], [9.649, 9.692, 19.868], [2.639, 8.058, 23.538], [7.894, 6.911, 23.117], [7.894, 0.406, 21.527], [4.394, 0.406, 21.525], [2.645, 4.244, 22.015], [6.145, 8.059, 23.544], [9.645, 5.617, 23.485], [6.121, 4.239, 19.844], [2.938, 1.59, 19.016], [2.718, 4.224, 19.946], [2.398, 6.816, 17.118], [6.444, 9.575, 16.214], [7.482, 0.497, 19.387], [9.547, 4.68, 19.895], [7.898, 3.132, 21.72], [4.394, 5.657, 21.53], [0.898, 5.649, 21.532], [0.856, 0.185, 18.158], [0.896, 3.123, 21.723], [4.394, 6.908, 23.116], [6.142, 0.368, 23.482], [2.643, 9.493, 22.007], [2.733, 6.695, 15.165], [0.894, 8.373, 21.714], [2.647, 5.616, 23.486], [6.146, 4.248, 22.011], [6.193, 9.528, 19.945], [3.001, 10.304, 17.958], [5.95, 1.689, 19.151], [6.144, 9.496, 22.013], [9.648, 4.246, 22.014], [10.671, 8.742, 18.424], [0.953, 6.929, 18.78], [8.957, 6.667, 15.109], [4.436, 2.98, 19.389], [6.511, 7.012, 19.408], [2.642, 2.805, 23.543], [9.018, 1.791, 19.437], [4.395, 3.131, 21.726], [4.126, 3.532, 17.519], [0.752, 2.972, 18.542], [4.846, 8.119, 19.333], [4.84, 9.368, 17.584], [9.643, 0.365, 23.481], [4.395, 8.379, 21.728], [0.894, 0.399, 21.529], [7.97, 9.382, 14.604], [8.239, 5.668, 17.494], [7.893, 5.658, 21.533], [6.753, 6.818, 13.053], [2.249, 2.829, 17.134], [9.645, 2.807, 23.54], [6.143, 5.617, 23.485], [3.007, 1.059, 16.427], [7.895, 1.662, 23.11], [0.942, 4.933, 19.294], [7.894, 8.38, 21.726], [2.643, 0.363, 23.479], [4.394, 1.658, 23.111], [8.402, 7.801, 13.598], [2.988, 9.173, 19.719], [6.809, 7.59, 16.309], [4.073, 6.763, 18.028], [1.266, 7.549, 13.891], [10.047, 2.895, 12.244], [9.235, 8.139, 17.272], [9.536, 3.953, 14.977], [1.897, 0.408, 14.463], [8.781, 1.112, 14.276], [7.256, 2.847, 17.121], [5.189, 5.406, 15.791], [7.557, 0.114, 17.389], [1.843, 4.754, 14.674], [1.835, 8.752, 17.082]]}, "run_times": ["melt and quench of 2 cells with the learned potential PET-MAD, 64 runs (156 atoms): 1,989 to 6,281 s each on 4 vCPUs (AMD EPYC, Intel Xeon).", "r²SCAN relaxation, 124 runs (156 atoms): 122 to 889 s each on 16 vCPUs (AMD EPYC, Intel Xeon).", "HSE06 single point, 4 runs (156 atoms): 450 to 810 s each on 16 vCPUs (AMD EPYC, Intel Xeon)."]}